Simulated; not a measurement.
{"formula": "Ni3Cu", "space_group": "I4/mmm", "property": "electric field gradients and quadrupole couplings", "method": {"name": "r²SCAN", "program": "our DFT code", "known_error": "In our tests on 74 crystals, none a known magnet or with a U, 83 quadrupole couplings lay typically 10% from the measured ones, but small ones can be far off, and in four salts with nearly degenerate d orbitals Fe's Mössbauer splittings were mostly 1.6 to 3 times too large."}, "notes": ["The gradients are for atoms at rest. Vzz is the tensor's principal value of largest size. A coupling is the size of eQVzz/h, for the isotope's tabulated quadrupole moment Q (Stone, IAEA, INDC(NDS)-0833, 2021). A site's number counts its element's sites in the structure's order.", "The gradients are those of the magnetic state, whose order, uneven filling of the orbitals or slight distortion can give a site a gradient or an asymmetry that the structure's symmetry forbids. Where it makes a site's atoms differ, the largest is given. An NQR line leaves out the hyperfine field of that order, which would split it.", "The remaining notes are on the crystal's structure and ground state.", "r²SCAN can give a metal moments that are too large, or that the real one lacks, and can choose the wrong order."], "caution": "Some of these results are doubtful; see the notes after them.", "values": {"sites": {"Ni1": {"Vzz_1e21_V_per_m2": 2.11, "asymmetry": 0.0, "isotope": "61Ni", "quadrupole_coupling_size_MHz": 8.26, "highest_NQR_line_MHz": 4.13}, "Ni2": {"Vzz_1e21_V_per_m2": 0.16, "asymmetry": 0.0, "isotope": "61Ni", "quadrupole_coupling_size_MHz": 0.611, "highest_NQR_line_MHz": 0.305}, "Cu": {"Vzz_1e21_V_per_m2": 0.32, "asymmetry": 0.0, "Vzz_axis": "along c", "isotope": "63Cu", "quadrupole_coupling_size_MHz": 1.68, "highest_NQR_line_MHz": 0.842}}}, "structure": {"cell": {"a": 3.507, "c": 6.966}, "sites": [["Ni", "2a", 0, 0, 0], ["Ni", "4d", 0, 0.5, 0.25], ["Cu", "2b", 0, 0, 0.5]], "relaxed_in": "r²SCAN", "starting_structure": "a calculated one from the Materials Project"}, "ground_state": {"method": "r²SCAN", "program": "our DFT code", "energy_above_hull_meV_per_atom": 41, "magnetic_order": "ferromagnetic"}, "notes_on_the_results": {"notes": ["By Löwdin's projections, Cu's d orbitals hold 9.74 electrons, and dxy + dx²−y² − (dxz + dyz)/2 − dz² is +0.01, with z along the axis of Vzz. These counts move charge from anions to cations, so they compare only between sites with like neighbours, and to about 0.03 electron. A positive imbalance makes Vzz more positive, but uneven p orbitals, which aren't counted, often outweigh it.", "The gradient at Ni1 and Ni2 is less sure than the known error says. In our repeats of gradients over 0.3 × 10²¹ V/m² that passed our other checks, our DFT code's and VASP's sizes differed by over a quarter at 17 of 48 sites of Ni and 12 of 44 of Ir, against 4% of all others.", "At Ni1 and Ni2, a coarser mesh of k-points may change the gradient by up to a quarter, or by 0.04 × 10²¹ V/m² where it is small.", "The remaining notes are on the crystal's structure and ground state.", "Another structure of this formula, one from Alexandria in space group R-3m, lies 15 meV per atom below the crystal."]}, "run_times": {"this_property": ["Our DFT code, r²SCAN single point with electric field gradients, 2 runs (4 atoms, spin-polarised): 36 s (9,216 k-points) and 80 s (25,725 k-points) on 16 vCPUs (AMD EPYC).", "Our DFT code, r²SCAN single point (4 atoms, 4,800 k-points, spin-polarised): 81 s on 4 vCPUs (AMD EPYC).", "Together these used 36 vCPU-minutes."]}}